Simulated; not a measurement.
{"formula": "RbTl2UI6", "space_group": "R3", "property": "relaxed structure and formation energy", "method": {"name": "r²SCAN+U (U = 1 eV on uranium)", "program": "dft", "known_error": "On oxides and halides of Ce and uranium in our tests, it missed measured formation enthalpies by 0.04 eV per atom on average."}, "notes": ["A learned potential took the relaxation's first steps, and DFT finished it. No distortion of lower symmetry was looked for, except any that an order of spins or orbitals brings, so the crystal may be unstable against one.", "The values with spin–orbit coupling rest on a further run, with no atom moved and the spins started along c. All the others leave it out.", "The hull is built from a list of measured and predicted phases of these elements, in the same method. Most of those were relaxed by a learned potential and then loosely by DFT, which in a few left the potential's cell as it was.", "The energies of the metals with a U, and of O₂, F₂ and Cl₂, each have a shift that is fitted to measured formation enthalpies.", "A label such as Tl1 counts that element's sites, in the structure's order.", "The formation energy is relative to bcc Rb, hcp Tl, uranium's fitted energy and solid I₂.", "Our list of phases has no other structure of this formula, so none was compared.", "The moments on uranium are the spins alone, without the orbital moment, which opposes the spin and is usually as large or larger. The real moments on uranium, and their order, may be quite different, or they may vanish.", "Uranium has no stable isotope, so this crystal is radioactive.", "The formation energy isn't corrected for spin–orbit coupling.", "In our tests on UO₂, CeO₂ and CeF₃, the gap in r²SCAN+U was about 1 to 3 eV too narrow (against the measured gaps in Chen and Kaltsoyannis, J. Phys. Chem. C 126, 11426, 2022; Lukens et al., Chemical Science, 2023; and Itoh et al., Journal of Luminescence, 2009).", "With spin–orbit coupling a gap in r²SCAN+U is usually too narrow, so it needn't be nearer the real one than the gap without.", "r²SCAN+U can choose the wrong magnetic order, or give one to a crystal that really has none."], "caution": "Some of these results are doubtful; see the notes after them.", "structure": {"cell": {"a": 8.762, "c": 22.82}, "sites": [["Rb", "3a", 0, 0, 0], ["Tl", "3a", 0, 0, 0.1956], ["Tl", "3a", 0, 0, 0.7095], ["U", "3a", 0, 0, 0.5118], ["I", "9b", 0.0478, 0.3497, 0.1036], ["I", "9b", 0.0586, 0.6812, 0.2655]], "relaxed_in": "r²SCAN+U (U = 1 eV on uranium)", "before_relaxation": {"source": "a calculated one from the Alexandria database", "space_group": "R3", "cell": {"a": 8.775, "c": 23.139}, "sites": [["Rb", "3a", 0, 0, 0], ["Tl", "3a", 0, 0, 0.1955], ["Tl", "3a", 0, 0, 0.7072], ["U", "3a", 0, 0, 0.511], ["I", "9b", 0.0477, 0.3524, 0.1045], ["I", "9b", 0.0589, 0.6777, 0.2632]]}}, "values": {"formation_energy_eV_per_atom": -1.16, "energy_above_hull_meV_per_atom": 32, "band_gap_eV": 2.41, "gap_is_direct": false, "least_direct_gap_eV": 2.46, "density_g_per_cm3": 4.9, "volume_Å3_per_atom": 50.57, "magnetic_order": "ferromagnetic", "kind_of_order_is_decided_in_this_method": false, "net_moment_μB_per_formula_unit": 3.0, "band_gap_with_spin_orbit_eV": 1.94, "dimensions_of_bonding": 3, "is_polar": true, "nearest_neighbours_Å": {"U–I": 3.15, "Tl–I": 3.47, "Rb–I": 3.61}, "neighbours": {"Rb": "6 I (3 at 3.61 and 3 at 3.72 Å) [RbI₆ octahedron, angles 84 to 103°]", "Tl1": "6 I (3 at 3.47 and 3 at 3.56 Å) [TlI₆ octahedron, angles 76 to 101°]", "Tl2": "6 I (3 at 3.53 and 3 at 3.55 Å) [TlI₆ octahedron, angles 75 to 106°]", "U": "6 I (3 at 3.15 and 3 at 3.17 Å) [UI₆ octahedron, angles 85 to 95°]", "I1": "1 U at 3.15 Å, 2 Tl at 3.55 and 3.56 Å and 1 Rb at 3.72 Å", "I2": "1 U at 3.17 Å, 2 Tl at 3.47 and 3.53 Å and 1 Rb at 3.61 Å"}, "lowest_mixture_of_other_formulas": [{"formula": "Tl2UI5", "space_group": "Pnma", "share_of_atoms": 0.4, "formation_energy_eV_per_atom": -1.053, "structure_is_from": "Alexandria"}, {"formula": "Rb2UI5", "space_group": "Pnma", "share_of_atoms": 0.4, "formation_energy_eV_per_atom": -1.549, "structure_is_from": "the Materials Project"}, {"formula": "TlI", "space_group": "Cmcm", "share_of_atoms": 0.2, "formation_energy_eV_per_atom": -0.754, "structure_is_from": "the Materials Project"}], "energy_above_that_mixture_meV_per_atom": 32}, "notes_on_the_results": {"notes": ["Through its 6 I, Tl1 shares edges with 3 U, and corners with 6 Tl (Tl–I–Tl 119 to 137°). Through its 6 I, Tl2 shares a face with 1 U, and corners with 6 Tl (Tl–I–Tl 119 to 137°) and 3 U. Through its 6 I, U shares a face with 1 Tl, edges with 3 Tl, and corners with 3 Tl. That count leaves out Rb.", "The magnetic order is undecided, since the lowest states are too close to rank with confidence. The spins lie 8.8 Å or more apart and hardly couple, so they would be paramagnetic at all but the lowest temperatures.", "The gap depends on the order: in r²SCAN+U and on the same k-points, another state, with opposed spins and no net moment, has a gap that is 0.08 eV wider.", "Occupations of the f shells' natural orbitals, out of 1 for each spin, with U = 1 eV on uranium: U, majority 1.00 × 3, 0.04 × 3, 0.00 and minority 0.03 × 3, 0.01 × 3, 0.00. These 5f orbitals are found without spin–orbit coupling, which would mix them, so the real states are combinations of them.", "The electrons with a U may settle in several states, and this is the lowest that a search found in this cell.", "The band gap is indirect, from Γ to the zone-boundary point k = (0.5, 0, 0.5). Both edges of the gap belong to the majority spin. The least direct gap within one spin lies at the zone-boundary point k = (0.5, 0, 0.5). Here k is in the reciprocal axes of the conventional cell."]}, "run_times": {"relaxation_and_ground_state": ["The learned potential PET-OMat, first guess at the structure, which DFT may not use (10 atoms): 9 s on 4 vCPUs (AMD EPYC).", "r²SCAN+U single point, 7 runs (10 atoms): from 14 s (16 k-points, spin-polarised, light settings) to 90 s (25 k-points, spin-polarised) on 4 vCPUs, summing to 4.4 min.", "r²SCAN+U single point, 3 runs (20 atoms, 16 k-points, spin-polarised, light settings): 16 to 36 s each on 16 vCPUs (AMD EPYC), summing to 71 s.", "r²SCAN+U search for the lowest filling of the orbitals, 2 runs (10 atoms, 9 k-points, spin-polarised, light settings): 17 to 31 s each on 4 vCPUs (AMD EPYC).", "r²SCAN+U relaxation, 4 runs (spin-polarised): from 65 s (10 atoms, 98 k-points, 2 steps) to 11 min (20 atoms, 64 k-points, 2 steps) on 16 vCPUs, summing to 15 min.", "r²SCAN+U single point with band energies, 2 runs (10 atoms, 128 k-points, spin-polarised): 50 s (bands at 26 k-points) and 1.9 min (bands at 44 k-points) on 16 vCPUs.", "r²SCAN+U single point with band energies (10 atoms, 16 k-points, bands at 15 k-points, spin-polarised): 99 s on 4 vCPUs (Intel Xeon).", "r²SCAN+U+SOC single point with band energies, 2 runs (10 atoms, 16 k-points): 63 s (bands at 15 k-points) and 7.3 min (with a search for the band edges over many further k-points) on 16 vCPUs (AMD EPYC).", "Together these used 7.8 vCPU-hours."]}}